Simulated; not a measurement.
{"material": "Cu(001) on BaO-ended BaTiO₃(001) (cubic perovskite structure)", "family": "metal films on oxides and halides", "design": {"metal": "Cu(001)", "substrate": "BaTiO3(001):BaO"}, "interface": "Cu(001) on BaO-ended BaTiO₃(001) (cubic perovskite structure)", "metal_structure": "fcc", "model": "A clean film on a clean face, at 0 K. It is strained to a common cell with at least six of its atoms to a layer, and never to a smaller one or a multiple of that, even where the two lattices match, so it usually meets the face at many different sites. The work of adhesion is the work to part them, or twice the metal's surface energy if that is less. The contact angle follows from it by the Young–Dupré equation.", "method": "r²SCAN+rVV10 with PAW, in the DFT code. The learned potential PET-MAD searched for the face's reconstruction and the film's placing, and DFT relaxed the lowest that it found, with the ceramic's lower half held and the film's outer layers rigid. There is no dipole correction. Each material's crystal, the ceramic's surface energy and the metal's were calculated once beforehand, and aren't among this design's timed runs. The crystals are from the DFT code, and a surface energy whose method isn't given above is from the DFT code.", "check_against_measurements": {"summary": "The work of adhesion was compared with published wetting, mostly read at second hand (Harding 1970, Ogino 1973, Li 1992, Gladkikh 2015, and others). Nearly all is of liquid drops, whose works were divided by 0.78, the median ratio of the liquids' measured tensions to the calculated surface energies. On 46 pairs, changes were 0.73 J/m² off, against 0.84 for predicting none, but changes of substrate alone were no better than predicting none, and Fe, Co and Ni on silica came out about 1 J/m² too low. So the least change is supported only for a change of metal. A single contact angle, fitted to all pairs, does better, at 0.60. Pairs that reacted in the laboratory were left out, though some are allowed here, such as Ti on MgO. The angle was not scored, and the height and the barrier are unchecked. Three pairs that were found later, on Y₂O₃ and BaTiO₃, were missed by 0.4 to 0.6 J/m², and leave those figures nearly as they are. Only 16 of the listed crystals were compared, so the rest are unchecked, as are films of Sb, Bi and compounds.", "properties": {"work of adhesion": {"bar": "missed, with an error in a change of 0.73 J/m² where at most 0.45 was allowed, and 73% of signs right where 80% were needed", "least_change_taken_as_resolved": "0.8 J/m²"}}, "failed": {"a work of adhesion's change between two substrates": "an error in a change of 0.68 J/m², against a bar of 0.45 and 0.60 for predicting no change"}}, "warnings": ["There is no Hubbard U, and no spin unless the metal is a magnet, so electrons that pass to the oxide's cations are poorly described."], "work_of_adhesion_J_per_m2": 0.58, "work_to_part_J_per_m2": 0.58, "work_to_part_before_sides_relax_J_per_m2": 0.61, "work_to_part_by_PET_MAD_J_per_m2": 0.4, "given_back_as_sides_relax_J_per_m2": {"film": 0.01, "ceramic": 0.02}, "contact_angle_degrees": 136, "metal_surface_energy_J_per_m2": 2.02, "ceramic_surface_energy_mean_of_both_faces_J_per_m2": 1.28, "first_layer_above_highest_ceramic_atom_angstrom": 3.16, "first_layer_to_nearest_ceramic_atom": {"Cu–Ba": {"least_angstrom": 3.25, "mean_angstrom": 3.56, "film_atoms": 13, "film_atoms_near_the_least": 7, "near_means_within_angstrom": 0.35}, "Cu–O": {"least_angstrom": 3.09, "mean_angstrom": 3.56, "film_atoms": 13, "film_atoms_near_the_least": 4, "near_means_within_angstrom": 0.35}, "Cu–Ti": {"least_angstrom": 4.96, "mean_angstrom": 5.3, "film_atoms": 13, "film_atoms_near_the_least": 7, "near_means_within_angstrom": 0.35}}, "in_the_top_angstrom_of_a_cell_of_the_bare_face": "1 O and 1 Ba", "area_angstrom2": 79.3, "film_principal_strains": [-0.0191, -0.0191], "angle_as_laid_between_film_shortest_in_plane_bond_and_face_shortest_repeat_degrees": 29.7, "k_mesh": [3, 3, 1], "electron_barrier_with_HSE06_edges_eV": 2.18, "ceramic_HSE06_gap_on_its_mesh_eV": 3.24, "barrier_range_over_the_middle_atoms_eV": 0.17, "barrier_definition": "The bulk's HSE06 conduction edge, lined up on the electrostatic potential at the slab's middle atoms, less the slab's r²SCAN+rVV10 Fermi level. The range is the span of those atoms' line-ups. That span is between single sites of a thin, relaxed slab, and isn't the mean's error. In 173 test designs the innermost atoms alone moved the mean by at most about 0.25 eV.", "structure_relaxed_by_PET_MAD": {"cell_angstrom": [[3.982, 7.965, 0.0], [-7.965, 3.982, 0.0], [0.0, 0.0, 29.757]], "elements": ["Ba", "Ba", "Ba", "Ba", "Ba", "O", "O", "O", "O", "O", "Ti", "Ti", "Ti", "Ti", "Ti", "O", "O", "O", "O", "O", "O", "O", "O", "O", "O", "Ba", "Ba", "Ba", "Ba", "Ba", "O", "O", "O", "O", "O", "Ti", "Ti", "Ti", "Ti", "Ti", "O", "O", "O", "O", "O", "O", "O", "O", "O", "O", "Ba", "Ba", "Ba", "Ba", "Ba", "O", "O", "O", "O", "O", "Ti", "Ti", "Ti", "Ti", "Ti", "O", "O", "O", "O", "O", "O", "O", "O", "O", "O", "Cu", "Cu", "Cu", "Cu", "Cu", "Cu", "Cu", "Cu", "Cu", "Cu", "Cu", "Cu", "Cu", "Cu", "Cu", "Cu", "Cu", "Cu", "Cu", "Cu", "Cu", "Cu", "Cu", "Cu", "Cu", "Cu", "Cu", "Cu", "Cu", "Cu", "Cu", "Cu", "Cu", "Cu", "Cu", "Cu", "Cu", "Cu", "Cu", "Cu", "Cu", "Cu", "Cu", "Cu", "Cu", "Cu", "Cu", "Cu", "Cu", "Cu", "Cu", "Cu"], "positions_angstrom": [[-3.988, 3.959, 15.521], [-3.993, 7.925, 15.51], [-3.985, 11.92, 15.514], [0.009, 3.956, 15.514], [-0.006, 7.933, 15.515], [-1.99, 1.999, 15.452], [-1.988, 5.988, 15.442], [-1.985, 9.972, 15.448], [-5.967, 5.984, 15.435], [1.986, 5.991, 15.441], [-2.002, 1.942, 13.608], [-1.999, 5.921, 13.603], [-2.0, 9.905, 13.606], [-5.984, 5.92, 13.595], [1.985, 5.925, 13.601], [-3.977, 2.002, 13.541], [-3.976, 5.982, 13.534], [-3.979, 9.967, 13.54], [0.004, 2.001, 13.539], [0.003, 5.985, 13.535], [-1.988, 4.004, 13.542], [-1.989, 7.99, 13.54], [-5.972, 4.005, 13.537], [1.993, 4.008, 13.538], [1.993, 7.99, 13.539], [-3.982, 3.971, 11.504], [-3.982, 7.956, 11.505], [-0.002, -0.01, 11.503], [-0.001, 3.973, 11.504], [-0.0, 7.956, 11.504], [-1.991, 1.996, 11.451], [-1.99, 5.978, 11.45], [-1.99, 9.96, 11.452], [-5.973, 5.978, 11.453], [1.992, 5.979, 11.45], [-1.991, 1.991, 9.522], [-1.991, 5.974, 9.522], [-1.991, 9.956, 9.522], [-5.974, 5.974, 9.522], [1.991, 5.974, 9.522], [-3.982, 1.991, 9.522], [-3.982, 5.974, 9.522], [-3.982, 9.956, 9.522], [-0.0, 1.991, 9.522], [-0.0, 5.974, 9.522], [-1.991, 3.982, 9.522], [-1.991, 7.965, 9.522], [-5.974, 3.982, 9.522], [1.991, 3.982, 9.522], [1.991, 7.965, 9.522], [-3.973, 3.991, 7.445], [-3.973, 7.974, 7.445], [-7.955, 3.991, 7.445], [0.009, 3.991, 7.445], [0.009, 7.974, 7.445], [-2.004, 1.978, 7.501], [-2.004, 5.961, 7.501], [-2.004, 9.943, 7.501], [-5.986, 5.961, 7.501], [1.979, 5.961, 7.501], [-1.915, 2.065, 5.63], [-1.915, 6.048, 5.63], [-1.915, 10.03, 5.63], [-5.898, 6.048, 5.63], [2.067, 6.048, 5.63], [-0.102, 9.892, 5.5], [-4.084, 5.91, 5.5], [-4.084, 9.892, 5.5], [-0.102, 1.928, 5.5], [-0.102, 5.91, 5.5], [-2.054, 3.88, 5.5], [-2.054, 7.863, 5.5], [-6.037, 3.88, 5.5], [1.928, 3.88, 5.5], [1.928, 7.863, 5.5], [-4.878, 11.339, 18.853], [-6.089, 13.496, 18.735], [-0.255, 8.273, 18.878], [-1.492, 10.404, 18.761], [-2.715, 12.553, 18.835], [-3.934, 14.695, 18.844], [-5.19, 16.831, 18.825], [0.635, 11.644, 18.875], [-0.571, 13.792, 18.808], [-1.805, 15.931, 18.818], [-7.027, 10.102, 18.789], [1.58, 15.025, 18.81], [-3.65, 9.202, 18.84], [-5.335, 9.649, 20.627], [-6.545, 11.8, 20.623], [-0.726, 6.576, 20.623], [-1.955, 8.736, 20.623], [-3.175, 10.874, 20.623], [-4.415, 13.023, 20.62], [-5.63, 15.158, 20.625], [0.193, 9.957, 20.625], [-1.043, 12.094, 20.624], [-2.253, 14.244, 20.629], [-3.486, 16.391, 20.62], [1.105, 13.338, 20.627], [-0.115, 15.473, 20.618], [-4.866, 11.335, 22.476], [-6.091, 13.48, 22.476], [-0.271, 8.272, 22.476], [-1.496, 10.416, 22.476], [-2.721, 12.561, 22.476], [-3.947, 14.705, 22.476], [-5.172, 16.849, 22.476], [0.648, 11.642, 22.476], [-0.577, 13.786, 22.476], [-1.802, 15.93, 22.476], [-7.01, 10.11, 22.476], [1.568, 15.011, 22.476], [-3.64, 9.191, 22.476], [-5.325, 9.65, 24.257], [-6.55, 11.795, 24.257], [-0.73, 6.587, 24.257], [-1.956, 8.731, 24.257], [-3.181, 10.876, 24.257], [-4.406, 13.02, 24.257], [-5.632, 15.164, 24.257], [0.189, 9.957, 24.257], [-1.036, 12.101, 24.257], [-2.262, 14.245, 24.257], [-3.487, 16.39, 24.257], [1.108, 13.326, 24.257], [-0.117, 15.471, 24.257]]}, "structure_relaxed_by_DFT": {"cell_angstrom": [[3.982, 7.965, 0.0], [-7.965, 3.982, 0.0], [0.0, 0.0, 29.757]], "elements": ["Ba", "Ba", "Ba", "Ba", "Ba", "O", "O", "O", "O", "O", "Ti", "Ti", "Ti", "Ti", "Ti", "O", "O", "O", "O", "O", "O", "O", "O", "O", "O", "Ba", "Ba", "Ba", "Ba", "Ba", "O", "O", "O", "O", "O", "Ti", "Ti", "Ti", "Ti", "Ti", "O", "O", "O", "O", "O", "O", "O", "O", "O", "O", "Ba", "Ba", "Ba", "Ba", "Ba", "O", "O", "O", "O", "O", "Ti", "Ti", "Ti", "Ti", "Ti", "O", "O", "O", "O", "O", "O", "O", "O", "O", "O", "Cu", "Cu", "Cu", "Cu", "Cu", "Cu", "Cu", "Cu", "Cu", "Cu", "Cu", "Cu", "Cu", "Cu", "Cu", "Cu", "Cu", "Cu", "Cu", "Cu", "Cu", "Cu", "Cu", "Cu", "Cu", "Cu", "Cu", "Cu", "Cu", "Cu", "Cu", "Cu", "Cu", "Cu", "Cu", "Cu", "Cu", "Cu", "Cu", "Cu", "Cu", "Cu", "Cu", "Cu", "Cu", "Cu", "Cu", "Cu", "Cu", "Cu", "Cu", "Cu"], "positions_angstrom": [[-3.992, 3.973, 15.429], [-3.998, 7.953, 15.426], [-3.994, 11.932, 15.429], [-0.011, 3.966, 15.427], [-0.017, 7.951, 15.43], [-1.986, 1.984, 15.443], [-1.985, 5.986, 15.428], [-1.978, 9.975, 15.436], [-5.959, 5.978, 15.422], [1.984, 5.981, 15.427], [-2.021, 1.958, 13.56], [-2.02, 5.944, 13.557], [-2.02, 9.929, 13.559], [-6.001, 5.943, 13.555], [1.958, 5.944, 13.556], [-3.965, 2.0, 13.515], [-3.966, 5.983, 13.508], [-3.966, 9.965, 13.518], [0.014, 1.997, 13.516], [0.013, 5.981, 13.508], [-1.984, 3.997, 13.519], [-1.985, 7.985, 13.515], [-5.965, 3.998, 13.508], [1.997, 3.999, 13.51], [1.997, 7.981, 13.511], [-3.986, 3.977, 11.48], [-3.987, 7.961, 11.48], [-0.005, -0.005, 11.48], [-0.005, 3.977, 11.48], [-0.005, 7.961, 11.48], [-1.988, 1.994, 11.46], [-1.988, 5.976, 11.457], [-1.988, 9.959, 11.459], [-5.972, 5.976, 11.456], [1.995, 5.977, 11.457], [-1.991, 1.991, 9.522], [-1.991, 5.974, 9.522], [-1.991, 9.956, 9.522], [-5.974, 5.974, 9.522], [1.991, 5.974, 9.522], [-3.982, 1.991, 9.522], [-3.982, 5.974, 9.522], [-3.982, 9.956, 9.522], [0.0, 1.991, 9.522], [0.0, 5.974, 9.522], [-1.991, 3.982, 9.522], [-1.991, 7.965, 9.522], [-5.974, 3.982, 9.522], [1.991, 3.982, 9.522], [1.991, 7.965, 9.522], [-3.973, 3.991, 7.445], [-3.973, 7.974, 7.445], [-7.955, 3.991, 7.445], [0.009, 3.991, 7.445], [0.009, 7.974, 7.445], [-2.004, 1.978, 7.501], [-2.004, 5.961, 7.501], [-2.004, 9.943, 7.501], [-5.986, 5.961, 7.501], [1.979, 5.961, 7.501], [-1.915, 2.065, 5.63], [-1.915, 6.048, 5.63], [-1.915, 10.03, 5.63], [-5.898, 6.048, 5.63], [2.067, 6.048, 5.63], [-0.102, 9.892, 5.5], [-4.084, 5.91, 5.5], [-4.084, 9.892, 5.5], [-0.102, 1.928, 5.5], [-0.102, 5.91, 5.5], [-2.054, 3.88, 5.5], [-2.054, 7.863, 5.5], [-6.037, 3.88, 5.5], [1.928, 3.88, 5.5], [1.928, 7.863, 5.5], [-4.863, 11.336, 18.639], [-6.089, 13.494, 18.498], [-0.265, 8.267, 18.659], [-1.505, 10.4, 18.527], [-2.719, 12.564, 18.621], [-3.941, 14.704, 18.64], [-5.177, 16.848, 18.607], [0.641, 11.644, 18.653], [-0.582, 13.787, 18.606], [-1.803, 15.926, 18.626], [-6.999, 10.106, 18.573], [1.573, 15.007, 18.586], [-3.648, 9.188, 18.634], [-5.33, 9.651, 20.411], [-6.546, 11.802, 20.392], [-0.727, 6.581, 20.399], [-1.955, 8.732, 20.399], [-3.172, 10.872, 20.399], [-4.416, 13.023, 20.395], [-5.636, 15.156, 20.398], [0.19, 9.955, 20.389], [-1.043, 12.091, 20.395], [-2.26, 14.242, 20.415], [-3.489, 16.395, 20.398], [1.108, 13.33, 20.405], [-0.113, 15.466, 20.399], [-4.866, 11.334, 22.245], [-6.091, 13.478, 22.245], [-0.271, 8.27, 22.245], [-1.496, 10.415, 22.245], [-2.722, 12.559, 22.245], [-3.947, 14.703, 22.245], [-5.172, 16.848, 22.245], [0.648, 11.64, 22.245], [-0.577, 13.784, 22.245], [-1.803, 15.929, 22.245], [-7.01, 10.108, 22.245], [1.567, 15.01, 22.245], [-3.641, 9.189, 22.245], [-5.326, 9.649, 24.025], [-6.551, 11.793, 24.025], [-0.73, 6.585, 24.025], [-1.956, 8.73, 24.025], [-3.181, 10.874, 24.025], [-4.406, 13.018, 24.025], [-5.632, 15.163, 24.025], [0.189, 9.955, 24.025], [-1.037, 12.1, 24.025], [-2.262, 14.244, 24.025], [-3.487, 16.388, 24.025], [1.108, 13.325, 24.025], [-0.118, 15.469, 24.025]]}, "run_times": ["search of a film's placings with PET-MAD (127 atoms): 137 s on 16 vCPUs (AMD EPYC).", "r²SCAN+rVV10 relaxation of a slab, 5 runs (52 to 127 atoms): 37 to 294 s each on 16 vCPUs (AMD EPYC).", "r²SCAN+rVV10 relaxation of a joined cell (127 atoms): 559 s on 16 vCPUs (AMD EPYC).", "r²SCAN+rVV10 relaxation of a bare slab, 2 runs (75 atoms): 94 to 95 s each on 16 vCPUs (AMD EPYC).", "r²SCAN+rVV10 relaxation of a bare film in the DFT code, 2 runs (52 atoms): 85 to 138 s each on 16 vCPUs (AMD EPYC).", "r²SCAN+rVV10 single point of a crystal (5 atoms): 4 s on 16 vCPUs (Intel Xeon).", "HSE06 single point of a crystal (5 atoms): 20 s on 16 vCPUs (Intel Xeon).", "r²SCAN+rVV10 single point of a joined cell (127 atoms): 121 s on 16 vCPUs (AMD EPYC)."]}